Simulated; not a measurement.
{"formula": "FeCo4Ir", "space_group": "P4/mmm", "property": "magnetic moments under pressure", "method": {"name": "r²SCAN, from cells of slightly less and more volume with the shape and atoms relaxed, at 0 K", "program": "dft", "known_error": "In our tests of r²SCAN on three strongly magnetic metals, the net moment's fall with pressure was within 12% of the measured one in two of them, but three times too small in YFe₂, and in 29 crystals whose d ln m/d ln V was 1 or more, another meta-GGA found no magnetic order in half, and typically differed by a factor of two in the rest."}, "notes": ["The values leave out spin–orbit coupling.", "The remaining notes are on the crystal's structure and ground state.", "r²SCAN puts the magnetic metals Cr, Fe and Co too low in energy beside many of their compounds, so one that has been made can seem unstable, most of all where that element is among its competing phases.", "The magnetic orders were compared without spin–orbit coupling, which is strong on Ir, and can change which is lowest.", "r²SCAN can give a metal moments that are too large, or that the real one lacks, and can choose the wrong order."], "caution": "The crystal's structure or ground state is in some doubt; see the notes after the results.", "structure": {"cell": {"a": 2.84, "c": 8.798}, "sites": [["Fe", "1a", 0, 0, 0], ["Co", "2g", 0, 0, 0.3175], ["Co", "2h", 0.5, 0.5, 0.1607], ["Ir", "1d", 0.5, 0.5, 0.5]], "relaxed_in": "r²SCAN", "starting_structure": "a calculated one from the Alexandria database"}, "values": {"log_moment_slope_with_log_volume": 0.42, "hydrostatic_bulk_modulus_GPa": 214}, "ground_state": {"method": "r²SCAN", "program": "dft", "energy_above_hull_meV_per_atom": 23, "magnetic_order": "ferromagnetic"}, "notes_on_the_results": {"notes": ["With 2% less and more volume (steps of 0.02 in ln V), and the shape and atoms relaxed, in the same magnetic order, the pressure changes by +4.50 and −4.08 GPa, which is a bulk modulus of 214 GPa. Each 1% of volume changes a by 0.37% and c by 0.26%.", "The integral of the spin density's size, which is 2.15 μB per atom, changes by −0.84% when squeezed and by +0.85% when stretched, so d ln m/d ln V is 0.42. The net moment changes by −0.079 and +0.082 μB per formula unit.", "The remaining notes are on the crystal's structure and ground state.", "The crystal's relaxation moved far from the starting structure.", "The crystal's relaxation began in space group Pmmm with 6 atoms in the primitive cell, and ended within 0.03 Å of the higher symmetry of space group P4/mmm."]}, "run_times": {"this_property": ["r²SCAN relaxation in a fixed cell, 5 runs (6 atoms, 1,152 k-points, spin-polarised): from 15 s (3 steps) to 27 s (4 steps) on 16 vCPUs (Intel Xeon), summing to 1.7 min."]}}